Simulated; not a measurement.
{"formula": "La4GeSbTe2", "space_group": "P2/m", "property": "optical response and colour of a metal", "method": {"name": "r²SCAN+rVV10", "program": "dft", "known_error": "In our tests on 21 metals, its reflectance near 633 nm missed the measured one by 4 percentage points in the median, but by 19 to 28 in copper, TiN and AuAl₂, and in an earlier test by 38 in VN."}, "notes": ["The spectrum is that of independent particles, without local fields or spin–orbit coupling. The free electrons' damping isn't calculated, but taken as 0.1 eV. The transitions between bands are smeared by 0.1 eV, and their lifetimes, which would smooth peaks and dips, are left out.", "A reflectance is a flat surface's at normal incidence, and the colour is that of its mirror reflection in daylight. They and ε are means over polarisations. The film is free-standing and has that mean ε, and the sunlight is AM1.5G. The sphere is far smaller than the wavelength, and a value for a range is a mean over photon energy.", "r²SCAN+rVV10 misplaces the f levels of La, so the transitions from or to them are unreliable.", "The lowest plasmon is taken as the first energy at which ε₁ rises through zero with an ε₂ under 2, or under 5 if that zero is sharp. The strongest peak of energy loss can lie far higher."], "structure": {"cell": {"a": 7.888, "b": 4.538, "c": 7.914, "beta": 109.27}, "sites": [["La", "2m", 0.2447, 0, 0.7654], ["La", "2n", 0.2339, 0.5, 0.2294], ["Ge", "1a", 0, 0, 0], ["Sb", "1e", 0.5, 0.5, 0], ["Te", "1f", 0, 0.5, 0.5], ["Te", "1g", 0.5, 0, 0.5]], "relaxed_in": "r²SCAN+rVV10", "starting_structure": "a calculated one from the Alexandria database"}, "values": {"unscreened_plasma_energy_of_free_electrons_eV": 3.06, "least_unscreened_plasma_energy_over_polarisations_eV": 3.0, "polarisation_of_plasmon_and_onset": "none, as they are those of the mean ε", "lowest_plasmon_eV": 0.84, "interband_onset_eV": null, "width_of_clear_window_above_plasmon_eV": 0.11, "reflectance_percent": {"450 nm": 33, "550 nm": 33, "633 nm": 30, "650 nm": 30}, "permittivity_at_633_nm": {"ε1": 7.3, "ε2": 6.7}, "interband_ε2": {"0.5 eV": 1.7, "0.75 eV": 0.45, "1 eV": 1.4, "1.25 eV": 5.7, "1.5 eV": 8.0, "2 eV": 6.5, "3 eV": 8.3, "5 eV": 9.4}, "colour_CIELAB": {"L*": 64, "a*": -3, "b*": -1, "C*": 3}, "sunlight_absorbed_by_an_opaque_piece_percent": 65, "daylight_through_a_10_nm_film_percent": 46, "width_of_hyperbolic_range_eV": 0.0, "absorption_of_a_small_sphere_in_water_um2_per_um3": {"400 to 700 nm": 12, "700 to 1350 nm": 5.2}, "mean_interband_ε2_from_800_to_2500_nm": 3.3}, "ground_state": {"method": "r²SCAN+rVV10", "program": "dft", "energy_above_hull_meV_per_atom": 5, "magnetic_order": "none"}, "notes_on_the_results": {"notes": ["The free electrons' plasma energy is 3.06 eV (3.1 along b, 3.1 at 40° from a and 3.0 at 21° from c). With the transitions between bands, the lowest plasmon lies at 0.84 eV, where the mean ε₁ rises through zero and ε₂, with the free electrons' part, is 2.1. With such a loss a zero counts only if its width is under a fifth of its energy, and this one's width is 0.10 eV, which depends on the assumed damping.", "Up to 8 eV, the mean ε₂ of the transitions between bands has local peaks of 8.0 at 1.6 eV and 10 at 4.8 eV. It is already over 1 at 0.3 eV, the lowest energy that is looked at, so no onset is given. But it falls under 1 higher up. Counting only energies below 5 eV, it stays there longest from 0.57 eV, and that stretch ends at 0.95 eV. It stays under 1 from the plasmon up to 0.95 eV, which is a clear window of 0.11 eV.", "At 633 nm, depending on the polarisation, the reflectance runs from 28 to 32%, a contrast of 4 points.", "Between 0.5 and 5 eV, a small sphere of it in water absorbs with its most prominent peak at 0.77 eV, where its cross-section for each volume is 32 μm² per μm³ and ε is −3.0 + 2.2i for the polarisation that absorbs most. By 5 eV that cross-section has risen further, to 48. The sphere's plasmon needs ε₁ near −3.5 and a small ε₂.", "From 4.95 eV to 5.84 eV, ε₁ is negative for one polarisation and positive for another. But to count as hyperbolic it has to be larger in size than ε₂ in both, and no such range is 0.05 eV wide. Within that stretch it comes nearest at 5.56 eV, where ε is −0.62 + 7.7i nearly perpendicular to the ab plane and 1.1 + 6.9i at 6° from a."]}, "run_times": {"this_property": ["r²SCAN+rVV10 single point with independent-particle optics (8 atoms, 240 k-points, 120 empty bands): 20 min on 16 vCPUs (AMD EPYC)."]}}